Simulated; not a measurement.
{"formula": "InP", "space_group": "F-43m", "property": "an insulator's quasiparticle gap, as photoemission measures it", "method": {"name": "G₀W₀, starting from the crystal as relaxed in r²SCAN+rVV10", "program": "dft", "settings": {"start": "HSE06"}, "as_run": ["G₀W₀ from HSE06, by the DFT code, on the structure that r²SCAN+rVV10 relaxed in the DFT code, with the screening's full dependence on frequency and without spin–orbit coupling or phonons."], "by_quantity": ["band gap, least direct gap: G₀W₀ from HSE06"], "in_general": "One step of many-body perturbation theory corrects a starting functional's band edges for screened exchange and correlation. Excitons, phonons and spin–orbit coupling, which usually lower absorption edges, are left out. Started from r²SCAN it averaged 0.1 eV above 24 simple solids' measured gaps, and started from HSE06 0.3, scattering by 0.2. From r²SCAN, shallow filled d levels left gaps too narrow, by 1.4 eV in CuCl and 0.5 in ZnO, probably partly because our basis is incomplete. The DFT code calculates the quasiparticle levels. Our own scripts extrapolate them in plane waves and k-points, interpolate the corrections onto the crystal's denser bands, and for heavy atoms may estimate spin–orbit coupling from its effect in r²SCAN."}, "notes": ["G₀W₀ from HSE06, by the DFT code, on the structure that r²SCAN+rVV10 relaxed in the DFT code, with the screening's full dependence on frequency and without spin–orbit coupling or phonons."], "structure": {"cell": {"a": 5.886}, "sites": [["In", "4a", 0, 0, 0], ["P", "4c", 0.25, 0.25, 0.25]], "relaxed_in": "r²SCAN+rVV10", "starting_structure": "a measured one from the Crystallography Open Database"}, "values": {"band_gap_by_G₀W₀_from_HSE06_in_eV": 1.59, "least_direct_gap_by_G₀W₀_from_HSE06_in_eV": 1.59, "excess_of_the_least_direct_gap_over_the_band_gap_by_G₀W₀_from_HSE06_in_eV": 0}, "notes_on_the_results": {"notes": ["Band gap by G₀W₀: 1.59 eV, direct, at Γ.", "In HSE06, G₀W₀'s two edge states lie 1.42 eV apart. With bare exact exchange in place of HSE06's exchange and correlation they would lie 6.2 eV apart, so screening takes back 4.6 eV. The quasiparticles' weights Z are 0.78 at the top and 0.80 at the bottom.", "Convergence: 343 k-points, with the screening and the empty bands cut off at 100 eV, give an unconverged 1.58 eV. Extrapolating the mesh, from 125 and 343 points, changes that by +0.01 eV. Extrapolating the basis, by runs with harder PAW files and cutoffs of up to 600 eV on a coarser mesh, from r²SCAN, changes it by 0.00 eV. The numerical error is about ±0.06 eV, mostly from the basis.", "Spin–orbit coupling narrows r²SCAN's gap by 0.03 eV."], "on_the_method": {"caveats": ["The numerical error is about ±0.06 eV, mostly from the basis."], "uncertainty_of_the_calculation": {"band gap": "0.06 eV"}}}, "run_times": {"this_calculation": ["G₀W₀@HSE06 quasiparticle energies with their ground state, 2 runs (2 atoms, 125 bands, 100 eV screening cutoff): 38 s (5×5×5 k-mesh) and 2.3 min (7×7×7 k-mesh) on 4 vCPUs (Intel Xeon).", "G₀W₀@r²SCAN quasiparticle energies with their ground state, 4 runs (2 atoms, 2×2×2 k-mesh): from 2 s (125 bands, 100 eV screening cutoff) to 2.4 min (1,714 bands, 600 eV screening cutoff) on 4 vCPUs (Intel Xeon), summing to 3.4 min.", "r²SCAN+rVV10 single point with band energies (2 atoms, 6×6×6 k-mesh, bands at 28 k-points): 3 s on 4 vCPUs (Intel Xeon).", "r²SCAN single point, 2 runs (2 atoms): 1 s (6×6×6 k-mesh) and 2 s (9×9×9 k-mesh) on 4 vCPUs (Intel Xeon).", "r²SCAN single point with band energies, 3 runs (2 atoms, 6×6×6 k-mesh): from 1 s (bands at 1 k-point) to 3 s (bands at 8 k-points) on 4 vCPUs (Intel Xeon), summing to 6 s.", "r²SCAN+SOC single point with band energies (2 atoms, 6×6×6 k-mesh, with a search for the band edges over many further k-points): 6 s on 4 vCPUs (Intel Xeon).", "Together these used 27 vCPU-minutes."]}}